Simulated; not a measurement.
{"formula": "Ca3SiO5", "space_group": "R3m", "property": "point defect", "of": {"defect": "interstitial Ca"}, "method": {"name": "r²SCAN supercell at one k-point, searched from several starting structures in PBEsol, corrected for its size, and set against HSE06's band edges", "program": "VASP 6.6.1, with our DFT code for the band edges and the permittivity, and pydefect 0.10.1 for the correction", "known_error": "This sort of defect wasn't checked systematically, but donors' levels deeper than 0.1 eV were 0.4 eV from measured ones on average, and anion vacancies' 0.6 eV; formation energies were 0.5 eV off for Schottky and Frenkel pairs, nearly all in halides, and a like calculation of neutral oxygen vacancies was 0.8 eV off."}, "notes": ["Charges from +2 to −2 were calculated, in a supercell of 108 atoms whose images lie 11.7 Å apart. There, at one mean-value k-point, away from Γ, VASP relaxed eleven defect structures with PBEsol, and then, with r²SCAN, the best at each charge that the defect held. A relaxation stops, often at its first step in the second functional, once it is predicted to gain under 4 meV more in the first or 8 meV in the second, and that gain is counted. One that runs out of steps may have up to 50 meV left. The size correction (after Kumagai and Oba) uses a static permittivity of 8.9 to 10.8 by axis.", "Each charge's spin was chosen in PBEsol, at a k-point that splits degenerate levels, so a higher one may be the true one. Only its likeliest places were calculated, so a lower one may have been missed. Only the nearest neighbours are listed, so longer bonds may be left out.", "The remaining notes are on the crystal's structure and ground state.", "The gap in r²SCAN is typically 20 to 30% too narrow, by our tests."], "caution": "Some of these results are doubtful; see the notes after them.", "structure": {"cell": {"a": 7.118, "c": 25.142}, "sites": [["Ca", "9b", 0.1505, 0.8495, 0], ["Ca", "9b", 0.1663, 0.8337, 0.7769], ["Ca", "9b", 0.1828, 0.8172, 0.5547], ["Si", "3a", 0, 0, 0.2239], ["Si", "3a", 0, 0, 0.4379], ["Si", "3a", 0, 0, 0.6587], ["O", "3a", 0, 0, 0.059], ["O", "3a", 0, 0, 0.1595], ["O", "3a", 0, 0, 0.3721], ["O", "3a", 0, 0, 0.5928], ["O", "3a", 0, 0, 0.8294], ["O", "3a", 0, 0, 0.945], ["O", "9b", 0.1239, 0.8761, 0.6815], ["O", "9b", 0.125, 0.875, 0.4599], ["O", "9b", 0.208, 0.792, 0.9109]], "relaxed_in": "r²SCAN", "starting_structure": "a calculated one from the Materials Project"}, "values": {"stable_charges": null, "transition_levels": null, "formation_energy_with_fermi_level_at_valence_band_top_eV": null, "formation_energy_with_fermi_level_in_mid_gap_eV": null}, "ground_state": {"method": "r²SCAN", "program": "our DFT code", "energy_above_hull_meV_per_atom": 52, "magnetic_order": "none"}, "notes_on_the_results": {"notes": ["The band edges are HSE06's, by our DFT code, 4.8 eV apart. Aligned by the mean electrostatic potential, HSE06's valence-band top lies 0.74 eV below r²SCAN's, and its conduction-band bottom 0.28 eV above r²SCAN's, whose gap is 3.80 eV with the supercell's settings. Unless it is said below, a deep level stays put while those edges move, so its depth changes by that edge's shift.", "The defect's levels aren't settled, since at a charge of −2 the whole cell rearranged. Started from the same rearrangement, the perfect supercell gains nothing that matters in PBEsol, so the rearrangement is the defect's own, and reaches too far for this cell.", "The study goes on without counting those runs of the defect, so none of the numbers below is settled. Started from the distortion around one of the defect's states, the perfect supercell falls by 0.13 eV in PBEsol, and each state's energy may hold a gain of that kind. As the Fermi level rises through the gap, the defect's charge goes from +2 to 0, then −1. (+2/0) lies 4.01 eV above the valence-band top and 0.81 eV below the conduction-band bottom. It takes more than one electron at once (negative U), and there the charge +1 lies 0.18 eV higher. (0/−1) lies 4.79 eV above the valence-band top and 0.03 eV below the conduction-band bottom.", "At a charge of +2, it has 6 O at 2.28 to 2.55 Å, and one Ca atom has moved 1.2 Å away from it. At a charge of 0, with two unpaired electrons and 35% of the atoms' spin on one Ca, it has 5 O at 2.33 to 2.56 Å, 1 Si at 2.52 Å and 2 Ca at 2.81 Å, and 2 O atoms have moved 1.3 to 1.5 Å off their sites. At a charge of −1, with one unpaired electron and 44% of the atoms' spin on two Ca, it has 5 O at 2.38 to 2.58 Å, 1 Si at 2.54 Å and 2 Ca at 2.82 Å, and 2 O atoms have moved 1.3 to 1.5 Å off their sites.", "Formation energy, not settled: 1.79 eV with the Fermi level in mid-gap (−3.03 eV at the valence-band top and 4.96 eV at the conduction-band bottom), under the conditions of growth that favour the defect most, with a chemical potential, counted from the element at 0 K, of −1.24 eV for Ca, in equilibrium with solid CaO from the Materials Project and solid CaSi₂ from the Materials Project. Under the conditions that favour it least, it costs 4.09 eV more. Where the energy is below zero, the defect would form until it had moved the Fermi level. These energies put the crystal 52 meV per atom above its competing phases of other formulas, so it is taken as level with them, which narrows the chemical potentials' range or fixes them.", "At a charge of 0 the defect can capture a hole from the valence-band top, which frees 3.83 eV. Its luminescence isn't settled, since its levels aren't, so these numbers are only for information. The atoms then move, by 2.4 amu^½ Å in mass-weighted distance, and give 0.90 eV to phonons, so the emission peaks at 2.93 eV. Of that relaxation, 0.39 eV is the correction for the cell's size, mostly for the ions' polarisation beyond it. The motion and its forces are only those within the cell. By the forces that set off that motion, the phonons' mean energy is 55 meV, and so the Huang–Rhys factor is 16. That makes the band 0.52 eV wide at half its height in the cold, and 0.59 eV at 300 K. The two states' parabolas cross 2.4 eV up, which is the classical barrier to capture without light. Any error in HSE06's gap passes into these energies. This capture is at the level (+1/0), 3.83 eV above the valence-band top and 0.99 eV below the conduction-band bottom. That isn't among the levels above, since the state at a charge of +1 misses being stable by 0.18 eV where it comes nearest. In that state, with one unpaired electron and 48% of the atoms' spin on one Ca, it has 5 O at 2.27 to 2.48 Å and 1 Si at 2.50 Å, and 2 O atoms have moved 1.3 to 1.6 Å off their sites.", "At a charge of −2 at least one starting structure didn't settle, or rearranged the whole cell, and is left out. At a charge of −1 the defect has more electrons than its kind usually holds. The extra electrons may be trapped on the host's atoms beside it, and no run shows whether they would be lower if trapped far away. Not every starting structure settled in the search for a distortion that traps an electron at a charge of +2, so a lower state at a charge of +1 may have been missed. (0/−1) lies inside r²SCAN's own conduction band, and is in the gap only if it really stays put while that edge moves to HSE06's.", "These further numbers aren't settled. Another state at a charge of −2 isn't counted, since the whole cell rearranged. If it is counted, then by r²SCAN's own states, at +2, +1, 0, −1 and −2, (0/−2) lies 0.32 eV below the conduction-band bottom.", "The remaining notes are on the crystal's structure and ground state.", "Another structure of this formula, one from the Materials Project in space group P-1, lies 36 meV per atom below the crystal."]}, "run_times": {"this_property": ["Our DFT code, r²SCAN single point (27 atoms, 25 k-points): 12 s on 4 vCPUs (AMD EPYC).", "Our DFT code, HSE06 single point (27 atoms, 16 k-points): 40 s on 16 vCPUs (AMD EPYC).", "Our DFT code, r²SCAN single point with band energies (27 atoms, 4×4×4 k-mesh, bands at 4 k-points): 22 s on 4 vCPUs (AMD EPYC).", "Our DFT code, r²SCAN DFPT Γ-point phonons, permittivity and Born charges with their ground state (27 atoms, 25 k-points, further k-points of its own for the field's response): 68 s on 16 vCPUs (AMD EPYC).", "pydefect, finite-size charge corrections, 18 runs: 2 to 6 s each on 4 vCPUs, summing to 46 s.", "Its runs, timed or not, include those on the perfect crystal, and any on an element, but not those behind its hull of competing phases."]}}